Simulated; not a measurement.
{"formula": "NaBeAs", "space_group": "P6_3/mmc", "property": "orbital make-up of the electronic states", "method": {"name": "r²SCAN, with Löwdin's projections of the states", "program": "our DFT code", "known_error": "In our tests on 61 crystals, our DFT code and VASP agreed within 0.05 eV on a centre and 1 point on a share nine times in ten, but another choice of orbitals often changes a share by 10 to 60% of itself, and typically moves a centre by 0.1 eV, or by 0.3 for an early metal's d and 0.7 for a metal's p."}, "notes": ["Our DFT code projects the states on free atoms' orbitals, made orthogonal by Löwdin's method, and our own script averages over energy, so counts and shares are approximate.", "A shell's centre is the mean energy of the middle 80% of its filled states, over all its element's atoms, and its marks are the means around their 10% and 90% points. Its count includes its share of the bonds, so a formally empty shell has one too.", "Energies are from the valence-band top, and states are counted down to −17 eV. A shell may have gaps between its marks, so its centre is a mean and needn't be a level. Weight in a distant band can pull a mark far out, and the centre too.", "The shares of the highest filled and the lowest empty state are means over any states that are degenerate with them. Those within 0.3 eV can differ, since a flatter band nearby can outweigh that state.", "The remaining notes are on the crystal's structure and ground state.", "The gap in r²SCAN is typically 20 to 30% too narrow, by our tests."], "caution": "Some of these results are doubtful; see the notes after them.", "values": {"filled_shells": {"As 4s": {"electrons_per_atom": 1.3, "centre_eV": -10.44, "lower_mark_eV": -11.1, "upper_mark_eV": -8.5}, "As 4p": {"electrons_per_atom": 4.0, "centre_eV": -2.22, "lower_mark_eV": -4.4, "upper_mark_eV": -0.7}}, "shares_within_0.3_eV_of_the_valence_band_top_percent": {"As 4p": 73, "the rest": 27}, "shares_within_0.3_eV_of_the_conduction_band_bottom_percent": {"As 4p": 2, "the rest": 97}, "shares_of_the_highest_filled_state_percent": {"As 4p": 75, "the rest": 25}, "shares_of_the_lowest_empty_state_percent": {"As 4s": 1, "the rest": 99}}, "structure": {"cell": {"a": 3.814, "c": 8.888}, "sites": [["Na", "2a", 0, 0, 0], ["Be", "2c", "1/3", "2/3", 0.25], ["As", "2d", "1/3", "2/3", 0.75]], "relaxed_in": "r²SCAN", "starting_structure": "a measured one from the Crystallography Open Database"}, "ground_state": {"method": "r²SCAN", "program": "our DFT code", "energy_above_hull_meV_per_atom": 0, "magnetic_order": "none"}, "notes_on_the_results": {"notes": ["The rest of the states lies in shells that aren't named, such as most elements' outer s, or in no orbital, as between the atoms. At the conduction-band bottom it is so large that the named shells are a poor description. Most metals' empty p shells aren't projected on, so their neighbours' counts and shares take in part of that weight.", "The remaining notes are on the crystal's structure and ground state.", "An estimate puts this formula's other structure higher. It rests on a stored DFT result in VASP's r²SCAN, shifted by a fit to the scale of our DFT code's r²SCAN. Only the shift depends on a structure that a learned potential relaxed."]}, "run_times": {"this_property": ["Our DFT code, r²SCAN single point with density of states (6 atoms, 192 k-points, 2,023-point k-mesh for the density of states): 10 s on 4 vCPUs (AMD EPYC)."]}}